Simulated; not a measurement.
{"formula": "Co3Sn2S2", "space_group": "R-3m", "property": "relaxed structure and ground state", "method": {"name": "PBE0", "program": "dft", "in_general": "The crystal is relaxed with density functional theory in a plane-wave PAW code, using PBE0, a hybrid functional with a quarter of exact exchange, with spin. DFT starts from a learned potential's guess (PET-MAD or PET-OMat) where that lies near the starting structure, and from the starting structure too where the guess goes far. A few collinear magnetic orders are tried wherever a moment survives, and the relaxation keeps the starting symmetry unless such an order lowers it. All this is at 0 K, for perfectly ordered crystals, without zero-point energy, spin–orbit coupling, a Hubbard U or long-range dispersion forces. Here r²SCAN relaxes each crystal first and searches its magnetic orders. PBE0 then relaxes it again on a coarser k-mesh, and its energy is corrected to the usual mesh by the change that r²SCAN shows between the two. In HSE06, where we tested it, that leaves an error of about 2 meV per atom in an insulator, and up to 20 in a metal. Where both functionals give a crystal no moments and a gap of over 0.15 eV, and r²SCAN shows that the coarser mesh displaces its structure, that is corrected in the same way.", "caveats": ["The hcp Co that was compared keeps the crystal's symmetry. In our tests in HSE06, a state of its d orbitals with lower symmetry lay up to 0.11 eV per atom below that, though still above fcc Co."]}, "notes": ["PBE0 began from r²SCAN's result, and ran on a coarser k-mesh. Its energy is corrected to the usual mesh by the change that r²SCAN shows between the two, which in a metal leaves it uncertain by 5 to 20 meV per atom.", "The hcp Co that was compared keeps the crystal's symmetry. In our tests in HSE06, a state of its d orbitals with lower symmetry lay up to 0.11 eV per atom below that, though still above fcc Co."], "structure": {"cell": {"a": 5.451, "c": 13.305}, "sites": [["Co", "9d", 0.5, 0, 0.5], ["Sn", "3a", 0, 0, 0], ["Sn", "3b", 0, 0, 0.5], ["S", "6c", 0, 0, 0.2839]], "relaxed_in": "PBE0", "starting_structure": "a measured one from the Crystallography Open Database", "before_relaxation": {"space_group": "R-3m", "cell": {"a": 5.357, "c": 13.127}, "sites": [["Co", "9d", 0.5, 0, 0.5], ["Sn", "3a", 0, 0, 0], ["Sn", "3b", 0, 0, 0.5], ["S", "6c", 0, 0, 0.283]]}}, "values": {"volume_Å3_per_atom": 16.3, "density_g_per_cm3": 6.96, "formation_energy_eV_per_atom": -0.301, "band_gap_eV": 0.0, "magnetic_order": "ferromagnetic", "net_spin_moment_μB_per_formula_unit": 3.0, "largest_atomic_spin_moment_μB": 1.28}, "measured": ["Measured at an unlisted temperature: a = 5.357 Å and c = 13.127 Å (Solid State Sciences 11, 513, 2009; COD 1528948). The relaxed volume is 4.9% larger. In the measured cell, the relaxed fractional coordinates put every atom within 0.02 Å of its measured place."], "notes_on_the_results": {"notes": ["Relaxed Co₃Sn₂S₂: space group R-3m, 7 atoms in the primitive cell, 16.30 Å³ per atom, 6.96 g/cm³", "Neighbours: Co has 2 S at 2.22 Å (180° apart), 4 Sn (2 at 2.72 and 2 at 2.73 Å) and 4 Co at 2.73 Å. Sn1 has 6 Co at 2.72 Å and 6 S at 3.22 Å [2 more S at 3.78 Å]. Sn2 has 6 Co at 2.73 Å and 2 S at 2.87 Å. S has 3 Co at 2.22 Å and 4 Sn (1 at 2.87 and 3 at 3.22 Å). The shortest Sn–Sn distance is 3.85 Å.", "Formation energy: −0.301 eV per atom, from ferromagnetic fcc Co (space group Fm-3m; PBE0 puts this form 130 meV per atom lower than hcp Co), grey Sn (space group Fd-3m) and orthorhombic S₈ (space group Fddd).", "Magnetism: undecided, since PBE0 can't rank its best parallel and opposed orders. The results here are for the one that is ferromagnetic, with a net moment of 3.00 μB per formula unit (μ₀M = 0.306 T). The moments within atomic spheres, whose radii are about 0.4 of each atom's shortest bond and so grow with it, are Co 1.28, Sn2 −0.17, S −0.10 μB. r²SCAN searched the magnetic orders from nine collinear starts, and its best with opposed spins was then relaxed in PBE0 too. In PBE0 that lies 43 meV per Co above parallel spins, give or take 47 on these k-meshes, which is too little to rank them. In r²SCAN itself, the best order with opposed spins lies 3.6 meV per Co above parallel spins.", "The d or f electrons can settle in several states. Started from orbitals that a U had ordered, they end 51 meV per atom lower than from the usual start, before PBE0 moves any atom, and that state is given. The U itself isn't in the result.", "r²SCAN had relaxed the crystal to 15.43 Å³ per atom.", "Band gap (PBE0): none, so it is a metal."]}, "run_times": {"this_calculation": ["r²SCAN single point, 15 runs: from 5 s (7 atoms, 7×7×7 k-mesh, light settings) to 45 s (14 atoms, 200 k-points, spin-polarised, light settings) on 4 vCPUs, summing to 4.7 min.", "r²SCAN single point, 5 runs (14 atoms, spin-polarised): from 14 s (512 k-points) to 33 s (500 k-points) on 16 vCPUs, summing to 1.9 min.", "r²SCAN relaxation, 2 runs (spin-polarised): 9 s (7 atoms, 7×7×7 k-mesh, 6 steps) and 32 s (14 atoms, 200 k-points, 5 steps) on 16 vCPUs (AMD EPYC).", "r²SCAN relaxation (14 atoms, 196 k-points, spin-polarised, 6 steps): 4 s on one H100 GPU.", "r²SCAN single point, 2 runs (spin-polarised, light settings): 33 s (14 atoms, 200 k-points) and 2.0 min (7 atoms, 7×7×7 k-mesh) on 4 vCPUs.", "PBE0 single point, 5 runs (spin-polarised): from 72 s (7 atoms, 128 k-points) to 17 min (14 atoms, 64 k-points) on 16 vCPUs, summing to 31 min.", "PBEsol+U single point, 9 runs (spin-polarised): from 4 s (7 atoms, 3×3×3 k-mesh) to 17 s (14 atoms, 16 k-points) on 4 vCPUs, summing to 78 s.", "PBEsol+U search for the lowest filling of the orbitals, 3 runs (spin-polarised, light settings): from 25 s (7 atoms, 3×3×3 k-mesh) to 3.0 min (14 atoms, 16 k-points) on 4 vCPUs (Intel Xeon), summing to 4.3 min.", "PBEsol+U single point (7 atoms, 3×3×3 k-mesh, spin-polarised): 16 s on 4 vCPUs (Intel Xeon Platinum 8375C).", "PBE0 single point (7 atoms, 128 k-points, spin-polarised): 68 s on 16 vCPUs (Intel Xeon).", "PBE0 relaxation, 2 runs (spin-polarised, 7 steps): 8.9 min (7 atoms, 128 k-points) and 26 min (14 atoms, 64 k-points) on 16 vCPUs (Intel Xeon).", "Together these used 19 vCPU-hours and 4 s of an H100."]}}